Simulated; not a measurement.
{"formula": "Sc4PdAl12", "space_group": "Im-3m", "property": "optical response and colour of a metal", "method": {"name": "r²SCAN", "program": "dft", "known_error": "In our tests on 21 metals, its reflectance near 633 nm missed the measured one by 4 percentage points in the median, but by 19 to 28 in copper, TiN and AuAl₂, and in an earlier test by 38 in VN."}, "notes": ["The spectrum is that of independent particles, without local fields or spin–orbit coupling. The free electrons' damping isn't calculated, but taken as 0.1 eV. The transitions between bands are smeared by 0.1 eV, and their lifetimes, which would smooth peaks and dips, are left out.", "A reflectance is a flat surface's at normal incidence, and the colour is that of its mirror reflection in daylight. They and ε are means over polarisations. The film is free-standing and has that mean ε, and the sunlight is AM1.5G. The sphere is far smaller than the wavelength, and a value for a range is a mean over photon energy.", "The lowest plasmon is taken as the first energy at which ε₁ rises through zero with an ε₂ under 2, or under 5 if that zero is sharp. The strongest peak of energy loss can lie far higher. Over 8 eV ε₁ often grazes zero, so the plasmon can be many eV wide, and another zero could have counted. Its energy hasn't been tested against measurement."], "values": {"unscreened_plasma_energy_of_free_electrons_eV": 2.89, "lowest_plasmon_eV": 15.59, "interband_onset_eV": null, "reflectance_percent": {"450 nm": 53, "550 nm": 60, "633 nm": 61, "650 nm": 61}, "permittivity_at_633_nm": {"ε1": -2.5, "ε2": 29}, "interband_ε2": {"0.5 eV": 84, "0.75 eV": 60, "1 eV": 42, "1.25 eV": 32, "1.5 eV": 30, "2 eV": 29, "3 eV": 17, "5 eV": 10}, "plasmonic_quality_−ε1/ε2_at_633_nm": 0.09, "colour_CIELAB": {"L*": 82, "a*": -1, "b*": 5, "C*": 5}, "sunlight_absorbed_by_an_opaque_piece_percent": 38, "daylight_through_a_10_nm_film_percent": 18, "absorption_of_a_small_sphere_in_water_um2_per_um3": {"400 to 700 nm": 13, "700 to 1350 nm": 4.2}, "mean_interband_ε2_from_800_to_2500_nm": 46}, "structure": {"cell": {"a": 8.377}, "sites": [["Sc", "8c", 0.25, 0.25, 0.25], ["Pd", "2a", 0, 0, 0], ["Al", "12d", 0.25, 0, 0.5], ["Al", "12e", 0.2912, 0, 0]], "relaxed_in": "r²SCAN", "starting_structure": "a calculated one from the Alexandria database"}, "ground_state": {"method": "r²SCAN", "program": "dft", "energy_above_hull_meV_per_atom": 33, "magnetic_order": "none"}, "notes_on_the_results": {"notes": ["The mean ε₁ first rises through zero at 1.28 eV, but with an ε₂ of 32 that is too damped to count as a plasmon. The lowest zero that is sharp, or has little loss, is the plasmon at 15.59 eV.", "The mean ε₂ of the transitions between bands is already over 1 at 0.3 eV, the lowest energy that is looked at, so no onset is given. A clear window, in which it stays under 1 just above the plasmon, is looked for only where the plasmon lies under 5 eV.", "The absorption of a small sphere of it in water has no strong, clear peak between 0.5 and 5 eV, but rises to 47 μm² per μm³ by 5 eV. The sphere's plasmon needs ε₁ near −3.5 and a small ε₂."]}, "run_times": {"this_property": ["r²SCAN single point with independent-particle optics (17 atoms, 6×6×6 k-mesh, 162 bands, k·p interpolation between the k-points): 69 s on 4 vCPUs (AMD EPYC)."]}}